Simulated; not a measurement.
{"formula": "ScHfFe2", "space_group": "Fm-3m", "property": "plasma frequency and Fermi velocity", "method": {"name": "r²SCAN", "program": "The DFT code and BoltzTraP2 26.3.1", "known_error": "In our tests on 28 metals, its plasma frequencies missed the measured ones by 13% in the median and were mostly too high, most of all in the magnets Fe and FeSn, at 1.7 and 2.6 times the measured."}, "notes": ["BoltzTraP2 interpolated the bands from 6930 irreducible k-points. The sums over the Fermi surface are at 300 K, without spin–orbit coupling, averaged over magnetic domains. The plasma frequency is Drude's, unscreened. All electrons are taken to have one mean free path λ, which isn't calculated. Correlations that make electrons heavier are left out.", "These are the figures of the magnetic order that is given, and can change much with that order.", "The remaining notes are on the crystal's structure and ground state.", "r²SCAN puts the magnetic metals Cr, Fe and Co too low in energy beside many of their compounds, so one that has been made can seem unstable, most of all where that element is among its competing phases.", "r²SCAN can give a metal moments that are too large, or that the real one lacks, and can choose the wrong order."], "caution": "The crystal's structure or ground state is in some doubt; see the notes after the results.", "values": {"plasma_frequency_eV": 3.56, "rms_fermi_velocity_1e5_m_per_s": 2.6, "resistivity_times_mean_free_path_1e-16_ohm_m2": 11.1}, "structure": {"cell": {"a": 6.343}, "sites": [["Sc", "4a", 0, 0, 0], ["Hf", "4b", 0.5, 0.5, 0.5], ["Fe", "8c", 0.25, 0.25, 0.25]], "relaxed_in": "r²SCAN", "starting_structure": "a calculated one from the Alexandria database"}, "ground_state": {"method": "r²SCAN", "program": "dft", "energy_above_hull_meV_per_atom": 214, "magnetic_order": "antiferromagnetic"}, "notes_on_the_results": {"notes": ["On their own k-mesh, these sums have 1.14 states per eV and atom at the Fermi level.", "The remaining notes are on the crystal's structure and ground state.", "In its magnetic order, a distortion strains the crystal by up to 0.3%, which is averaged out in the structure that is given."]}, "run_times": {"this_property": ["r²SCAN single point with band energies, 23 runs (8 atoms, 1,728 k-points, spin-polarised): from 25 s (bands at 168 k-points) to 82 s (bands at 770 k-points) on 16 vCPUs, summing to 16 min.", "BoltzTraP2, band interpolation and Boltzmann transport, 5 runs (8 atoms, 16 bands): from 5 s (72 irreducible k-points) to 59 s (2,520 irreducible k-points) on 4 vCPUs (AMD EPYC), summing to 92 s.", "BoltzTraP2, band interpolation and Boltzmann transport (8 atoms, 16 bands, 6,930 irreducible k-points): 6.3 min on 32 vCPUs (AMD EPYC).", "Together these used 7.9 vCPU-hours."]}}